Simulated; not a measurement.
{"formula": "HfTi2Ir", "space_group": "Immm", "property": "magnetic ground state among collinear orders", "method": {"name": "r²SCAN", "program": "dft", "known_error": "On metals with no moment on V to Ni or in an f shell in our tests, it told rightly whether a magnet has a net moment or is an antiferromagnet in 4 of 7, gave moments to 7 of 18 that have no magnetic order, and made weak magnets' moments several times too large. Its competing phases and elements may have used any of our builds. Put on one zero, their energies agreed within 0.13 meV per atom in nine of ten, but about one magnetic run in fifty ended in another state."}, "notes": ["The moments are spins alone, and a site's is that within a sphere whose radius is about 0.4 of its atom's shortest bond.", "The values with spin–orbit coupling rest on a further run, with no atom moved and the spins started along c. All the others leave it out.", "r²SCAN can give a metal moments that are too large, or that the real one lacks, and can choose the wrong order."], "caution": "Some of these results are doubtful; see the notes after them.", "values": {"magnetic_order": "antiferromagnetic", "kind_of_order_is_decided_in_this_method": true, "net_moment_μB_per_formula_unit": 0.0, "site_moments_μB": {"Ti": [0.47, -0.47]}, "with_spin_orbit": {"sizes_of_spin_moments_μB": {"Ti": 0.49}}, "without_it_on_the_same_k_points": {"sizes_of_spin_moments_μB": {"Ti": 0.48}}, "list_of_orders": [{"order": "the ground state's order (spins opposed in none of the Ti–Ti pairs at 2.77 Å, all at 4.41 Å and none at 4.45 Å)", "energy_meV_per_magnetic_atom": -4.3}, {"order": "parallel spins", "energy_meV_per_magnetic_atom": 0}, {"order": "spins opposed in 1/4 of the Ti–Ti pairs at 2.77 Å, all at 4.41 Å and half at 4.45 Å", "energy_meV_per_magnetic_atom": 7.6}, {"order": "spins opposed in half of the Ti–Ti pairs at 2.77 Å, none at 4.41 Å and none at 4.45 Å", "energy_meV_per_magnetic_atom": 10.8}]}, "structure": {"cell": {"a": 3.26, "b": 4.444, "c": 9.446}, "sites": [["Hf", "2a", 0, 0, 0], ["Ti", "4j", 0.5, 0, 0.2669], ["Ir", "2c", 0.5, 0.5, 0]], "relaxed_in": "r²SCAN", "starting_structure": "a calculated one from the Alexandria database"}, "ground_state": {"method": "r²SCAN", "program": "dft", "energy_above_hull_meV_per_atom": 39}, "notes_on_the_results": {"notes": ["By their coarse meshes of k-points, the list's energies can be several meV off.", "Spins are parallel out to 3.26 Å, and opposed in all of the Ti–Ti pairs at 4.40 Å and in none at 4.44 Å. The spins form alternating (001) layers, 4.7 Å apart.", "This is the lowest state found from 12 collinear starts. The list's distances and energies, per Ti, are from rougher runs with fewer k-points, on the structure relaxed from parallel spins. With the two compared states relaxed and with the full k-points, this state lies 4.2 meV per Ti below parallel spins. The list leaves out further states, from +12.2 up."]}}